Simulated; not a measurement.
{"formula": "MgZnSe2", "space_group": "Cm", "property": "point defect", "of": {"defect": "Zn on Mg's site", "site": ["Mg", "2a", 0.2461, 0, 0.7402]}, "method": {"name": "HSE06 supercell at one k-point, with the atoms held where r²SCAN+rVV10 left them after a search in PBEsol, and corrected for its size", "program": "VASP 6.6.1, with our DFT code for the band gap and the permittivities, and pydefect 0.10.1 for the correction", "known_error": "This sort of defect wasn't checked systematically, but donors' levels deeper than 0.1 eV were 0.3 eV from measured ones on average, and anion vacancies' 0.5 eV."}, "notes": ["Charges from +2 to −2 were calculated, in a supercell of 48 atoms whose images lie 10.8 Å apart. There, at one mean-value k-point, away from Γ, VASP relaxed 15 defect structures with PBEsol, and then, with r²SCAN+rVV10, the best at each charge that the defect held. A relaxation stops, often at its first step in the second functional, once it is predicted to gain under 4 meV more in the first or 8 meV in the second, and that gain is counted. One that runs out of steps may have up to 50 meV left. The size correction (after Kumagai and Oba) uses a static permittivity of 7.8 to 8.1 by axis. Of two sites it is on the one that is lowest at a charge of 0, by 0.00 eV in PBEsol. Its other charges were started only there, and on another site its levels may differ.", "VASP then ran HSE06 on one of the defect's structures and on the perfect cell, with the atoms held. Those are the states that were stable in r²SCAN or might become so, and the hybrid hasn't tested any other charge. The valence-band top is the perfect cell's highest level, moved by r²SCAN's step from its k-point to the true top, and the gap of 3.0 eV is HSE06's by our DFT code.", "An electron that might trap itself beside it wasn't sought. Only the nearest neighbours are listed, so longer bonds may be left out.", "The remaining notes are on the crystal's structure and ground state.", "The gap in r²SCAN+rVV10 is typically 20 to 30% too narrow, by our tests."], "caution": "Some of these results are doubtful; see the notes after them.", "values": {"host_band_gap_eV": 3.0, "stable_charges": [0], "transition_levels": []}, "structure": {"cell": {"a": 13.558, "b": 4.078, "c": 7.106, "beta": 99.82}, "sites": [["Mg", "2a", 0, 0, 0], ["Mg", "2a", 0.2461, 0, 0.7402], ["Zn", "2a", 0.4944, 0, 0.492], ["Zn", "2a", 0.7483, 0, 0.2495], ["Se", "2a", 0.1913, 0, 0.0683], ["Se", "2a", 0.4371, 0, 0.8005], ["Se", "2a", 0.6781, 0, 0.5452], ["Se", "2a", 0.932, 0, 0.3161]], "relaxed_in": "r²SCAN+rVV10", "starting_structure": "a calculated one from the Alexandria database"}, "ground_state": {"method": "r²SCAN+rVV10", "program": "our DFT code", "energy_above_hull_meV_per_atom": 26, "magnetic_order": "none"}, "notes_on_the_results": {"notes": ["The defect is neutral at every Fermi level, with no level found in the gap. No positive state was found to be stable in the gap. No negative state was found to be stable in the gap.", "Counting from the valence-band top, the study from r²SCAN+rVV10's energies, in the same gap, has no level in the gap.", "At a charge of 0, it has 4 Se at 2.46 Å, where Mg had 4 Se at 2.55 Å.", "HSE06 often makes so wide a gap too narrow, by a few tenths of an eV or, in the widest, by over 2 eV, so levels may lie further from one edge or both than is given, and one just inside the true gap may be missed.", "Another form of this crystal is 2 meV per atom lower, so this one may be unstable to a distortion that this supercell can't hold."]}, "run_times": {"this_property": ["Our DFT code, r²SCAN single point, 2 runs (8 atoms): 10 s (60 k-points) and 20 s (225 k-points) on 4 vCPUs (AMD EPYC).", "Our DFT code, r²SCAN single point with band energies, 3 runs (8 atoms): from 9 s (60 k-points, bands at 5 k-points) to 26 s (96 k-points, bands at 4 k-points) on 4 vCPUs, summing to 60 s.", "Our DFT code, HSE06 single point (8 atoms, 64 k-points): 33 s on 16 vCPUs (AMD EPYC).", "Our DFT code, r²SCAN DFPT Γ-point phonons, permittivity and Born charges with their ground state (8 atoms, 80 k-points, further k-points of its own for the field's response): 43 s on 16 vCPUs (AMD EPYC).", "pydefect, finite-size charge corrections, 14 runs: 2 to 3 s each on 4 vCPUs (Intel Xeon), summing to 29 s.", "Its runs, timed or not, include those on the perfect crystal, and the semilocal search for the defect's structures."]}}